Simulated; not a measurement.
{"formula": "Li2AgSn", "space_group": "F-43m", "property": "Mössbauer parameters", "of": {"nucleus": "119Sn"}, "method": {"name": "r²SCAN", "program": "dft", "known_error": "In our tests its isomer shifts missed 27 measured ones by 0.12 mm/s on average, and its splittings were typically a quarter off, and too large for tin(II)."}, "notes": ["The parameters are for atoms at rest. Velocities are for the γ ray of 23.87 keV.", "The isomer shift is against CaSnO₃ or SnO₂, from the density at the nucleus by a straight line that is fitted to the measured shifts of 27 sites. How well it ranks similar crystals hasn't been tested.", "The values leave out spin–orbit coupling."], "values": {"sites": {"Sn": {"isomer_shift_mm_per_s": 1.84, "quadrupole_splitting_mm_per_s": 0}}}, "structure": {"cell": {"a": 6.543}, "sites": [["Li", "4a", 0, 0, 0], ["Li", "4c", 0.25, 0.25, 0.25], ["Ag", "4b", 0.5, 0.5, 0.5], ["Sn", "4d", 0.75, 0.75, 0.75]], "relaxed_in": "r²SCAN", "starting_structure": "a measured one from the Crystallography Open Database"}, "ground_state": {"method": "r²SCAN", "program": "dft", "energy_above_hull_meV_per_atom": 0, "magnetic_order": "none"}, "notes_on_the_results": {"notes": ["By Löwdin's projections, Sn's valence shell holds 1.56 s and 3.77 p electrons. These counts move charge from anions to cations, so they compare only between sites with like neighbours, and to about 0.03 electron. In a few test crystals an s electron was worth about +3.6 mm/s of shift, and a p electron −0.4."]}, "run_times": {"this_property": ["r²SCAN single point with electric field gradients, 2 runs (4 atoms): 12 s (18×18×18 k-mesh) and 21 s (24×24×24 k-mesh) on 4 vCPUs (AMD EPYC).", "r²SCAN single point (4 atoms, 15×15×15 k-mesh): 9 s on 4 vCPUs (AMD EPYC).", "Together these used 2.8 vCPU-minutes."]}}